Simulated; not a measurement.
{"formula": "Al2O3", "space_group": "Pbcn", "property": "point defect", "of": {"defect": "Si on Al's site"}, "method": {"name": "r²SCAN supercell at one k-point, searched from several starting structures in PBEsol, relaxed in VASP, given its energies by single points in our DFT code, corrected for its size, and set against HSE06's band edges", "program": "VASP 6.6.1 for the supercells' structures, with our DFT code for their energies, our DFT code for the band edges and the permittivity, and pydefect 0.10.1 for the correction", "known_error": "Twenty donors' levels were 0.15 eV from measured ones on average, but the seven deeper than 0.1 eV were 0.4 off and the worst 1.4; formation energies were 0.5 eV off for Schottky and Frenkel pairs, nearly all in halides, and a like calculation of neutral oxygen vacancies was 0.8 eV off. All those tests but the oxygen vacancies' had VASP's energies for the supercells, and not our DFT code's. The cells weren't relaxed again in our DFT code, which would usually change the energies only slightly."}, "notes": ["Charges from +1 to −1 were calculated, in a supercell of 80 atoms whose images lie 9.6 Å apart. There, at one mean-value k-point, away from Γ, VASP relaxed eleven defect structures with PBEsol, and then, with r²SCAN, the best at each charge that the defect held. A relaxation stops, often at its first step in the second functional, once it is predicted to gain under 4 meV more in the first or 8 meV in the second, and that gain is counted. One that runs out of steps may have up to 50 meV left. The size correction (after Kumagai and Oba) uses a static permittivity of 9.9 to 13.8 by axis.", "The remaining notes are on the crystal's structure and ground state.", "The gap in r²SCAN is typically 20 to 30% too narrow, by our tests."], "caution": "Some of these results are doubtful; see the notes after them.", "values": {"host_band_gap_eV": 7.49, "stable_charges": null, "transition_levels": [{"charges": "+1/0", "above_valence_band_eV": null, "below_conduction_band_eV": null}, {"charges": "0/-1", "above_valence_band_eV": null, "below_conduction_band_eV": null}], "formation_energy_with_fermi_level_at_valence_band_top_eV": {"+1": -2.62, "0": null, "-1": 10.71}, "formation_energy_with_fermi_level_in_mid_gap_eV": 1.12, "growth_for_these_energies": {"favours_the_defect": "most", "chemical_potentials_from_elements_at_0_K_eV": {"Si": 0.0, "Al": -0.8}, "in_equilibrium_with": ["elemental Si", "solid Al₂SiO₅ from the Materials Project"]}, "unpaired_electrons": {"+1": 0, "0": 1, "-1": 0}}, "structure": {"cell": {"a": 7.018, "b": 4.798, "c": 4.939}, "sites": [["Al", "8d", 0.1093, 0.2479, 0.031], ["O", "4c", 0, 0.9501, 0.25], ["O", "8d", 0.1541, 0.393, 0.3981]], "relaxed_in": "r²SCAN", "starting_structure": "a calculated one from the Materials Project"}, "ground_state": {"method": "r²SCAN", "program": "our DFT code", "energy_above_hull_meV_per_atom": 101, "magnetic_order": "none"}, "notes_on_the_results": {"notes": ["Aligned by the mean electrostatic potential, HSE06's valence-band top lies 0.89 eV below r²SCAN's, and its conduction-band bottom 0.02 eV above r²SCAN's, whose gap is 6.57 eV with the supercell's settings. Unless it is said below, a deep level stays put while those edges move, so its depth changes by that edge's shift.", "The formation energies and levels are from single points in our DFT code with r²SCAN, at the same k-point, on the structures that VASP relaxed: the perfect cell's and the defect's at charges of +1, 0 and −1, and also as the trapped electron distorts it. The elements' energies are our DFT code's too, as the chemical potentials are. The structures, the spins, the orbitals that decide which states count and the relaxation that follows a capture are VASP's. So are r²SCAN's own gap and band edges above.", "The charges' crossing (+1/−1) lies 6.67 eV above the valence-band top.", "At a charge of +1, it has 6 O at 1.77 to 1.90 Å, where Al had 6 O at 1.85 to 2.01 Å. At a charge of −1, it has 3 O at 1.80 to 1.89 Å, where Al had 6 O at 1.85 to 2.01 Å (of which 3 O are now 2.39 to 2.56 Å away), and lies 0.3 Å off the site. At a charge of 0 the defect has the localised electron. 44% of its orbital is on one Si, with 37% in all on three O nearby. The Si's 6 bonds to O, of 1.77 to 1.90 Å, change by between −0.05 and +0.47 Å. The Si moves 0.19 Å relative to those neighbours.", "The following capture's numbers are only for information, and aren't settled, since the energy of one of its two charges isn't. At a charge of 0 the defect can capture a hole from the valence-band top, which frees 6.00 eV. The atoms then move, by 2.7 amu^½ Å in mass-weighted distance, and give 2.58 eV to phonons, so the emission peaks at 3.42 eV. Of that relaxation, 0.51 eV is the correction for the cell's size, mostly for the ions' polarisation beyond it. The motion and its forces are only those within the cell. By the forces that set off that motion, the phonons' mean energy is 63 meV, and so the Huang–Rhys factor is 41. That makes the band 0.95 eV wide at half its height in the cold, and 1.03 eV at 300 K. The two states' parabolas cross 1.1 eV up, which is the classical barrier to capture without light. Any error in HSE06's gap passes into these energies.", "At a charge of 0 the electron is loosely trapped. In our tests such ones came out up to 1.1 eV deeper than in HSE06, so that charge's energy and levels aren't settled.", "These numbers aren't settled, and are only for information. The charges that came out stable are +1, 0 and −1. With the Fermi level at the valence-band top, the formation energy came out at 3.38 eV at a charge of 0. A localised carrier's energy is from an orbital of the distorted cell without it, and moves with its band edge from r²SCAN to HSE06. Counted from the valence-band top, the runs put the level (+1/0) at 6.00 eV and the level (0/−1) at 7.34 eV.", "O₂ is taken as no richer than at 1000 K and 1 bar, and all else is at 0 K. With the Fermi level less than 2.62 eV above the valence-band top its energy is below zero, so it would form until it had pushed the Fermi level back.", "Only the nearest neighbours are listed, so longer bonds may be left out. HSE06 often makes so wide a gap too narrow, by a few tenths of an eV or, in the widest, by over 2 eV, so levels may lie further from one edge or both than is given, and one just inside the true gap may be missed. The edges' error also passes into the formation energies of charged states, and of those with a shallow or localised carrier.", "The remaining notes are on the crystal's structure and ground state.", "The crystal lies 101 meV per atom above another structure of this formula, a measured one (COD 2300448) in space group R-3c."]}, "run_times": {"this_property": ["Our DFT code, r²SCAN single point, 6 runs: from 9 s (20 atoms, 72 k-points) to 39 s (80 atoms, 1 k-point, spin-polarised) on 4 vCPUs (Intel Xeon), summing to 2.0 min.", "Our DFT code, HSE06 single point (20 atoms, 32 k-points): 9 s on 16 vCPUs (AMD EPYC).", "Our DFT code, r²SCAN single point with band energies (20 atoms, 96 k-points, bands at 4 k-points): 6 s on 16 vCPUs (AMD EPYC).", "Our DFT code, r²SCAN single point with band energies (20 atoms, 96 k-points, bands at 14 k-points): 19 s on 4 vCPUs (Intel Xeon).", "Our DFT code, r²SCAN DFPT Γ-point phonons, permittivity and Born charges with their ground state (20 atoms, 72 k-points, further k-points of its own for the field's response): 20 s on 16 vCPUs (AMD EPYC).", "pydefect, finite-size charge corrections, 17 runs: 2 to 3 s each on 4 vCPUs (AMD EPYC), summing to 49 s.", "Its runs, timed or not, include those on the perfect crystal, and any on an element, but not those behind its hull of competing phases."]}}